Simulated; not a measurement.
{"formula": "NiO2", "space_group": "R-3m", "property": "dielectric response", "method": {"name": "r²SCAN+U (U = 2.4 eV on Ni) perturbation theory for the field, and r²SCAN+U+rVV10 (U = 2.4 eV on Ni) finite displacements for the vibrations, at 0 K", "program": "dft", "known_error": "In our tests against measurements, in r²SCAN without a U, electronic permittivities over 5, in transition metals' compounds, were typically 16% too high (12 crystals), and static ones under 20 in those compounds were 13% off (10, mostly measured at room temperature)."}, "notes": ["The indices and the reflectance, at normal incidence, hold well below the gap and above the vibrations, and the polarisability is by Clausius and Mossotti's relation. A single permittivity is a mean over directions, and the single index and the reflectance follow from the mean electronic permittivity. The principal indices are listed lowest first, and the birefringence is their spread.", "Tensors have x along a and y in the plane of a and b, and a Born tensor is that of the atom at its site's listed position, with a row for each direction of the field.", "The listed frequencies are harmonic, at Γ and transverse, with each degenerate set given once. Stability away from Γ wasn't calculated.", "The remaining notes are on the crystal's structure and ground state.", "In a compound of low-spin Fe, Co or Ni without moments, the gap in r²SCAN+U+rVV10 can be too wide as well as too narrow."], "values": {"static_permittivity": 12.3, "electronic_permittivity": 9.44, "ionic_permittivity": 2.85, "refractive_index": 3.07, "principal_refractive_indices": [1.977, 3.493, 3.493], "birefringence": 1.515, "reflectance_below_the_gap": 0.259, "electronic_polarisability_Å3_per_formula_unit": 5.13, "static_permittivity_tensor": [[16.4, 0, 0], [0, 16.4, 0], [0, 0, 3.96]], "electronic_permittivity_tensor": [[12.2, 0, 0], [0, 12.2, 0], [0, 0, 3.91]], "born_charges_e": [{"site": "Ni", "mean": 3.08, "tensor": [[4.34, 0, 0], [0, 4.34, 0], [0, 0, 0.56]]}, {"site": "O", "mean": -1.54, "tensor": [[-2.17, 0, 0], [0, -2.17, 0], [0, 0, -0.28]]}], "infrared_active_frequencies_cm-1": [602, 693], "permittivity_that_each_adds": [2.83, 0.02], "other_optical_frequencies_cm-1": [544, 605], "highest_polar_longitudinal_frequency_cm-1": 699}, "structure": {"cell": {"a": 2.769, "c": 13.164}, "sites": [["Ni", "3a", 0, 0, 0], ["O", "6c", 0, 0, 0.2616]], "relaxed_in": "r²SCAN+U+rVV10 (U = 2.4 eV on Ni)", "starting_structure": "a calculated one from the Alexandria database"}, "ground_state": {"method": "r²SCAN+U+rVV10", "program": "dft", "energy_above_hull_meV_per_atom": 156, "magnetic_order": "none"}, "notes_on_the_results": {"notes": ["Of the 2.85 that the ions add to the mean permittivity, 2.83 comes from the vibration at 602 cm⁻¹ (kinetic energy 65% O and 35% Ni). The polar vibrations' mean frequency, weighted by what each adds and taken over inverse squares, is 602 cm⁻¹.", "The lowest optical vibration's kinetic energy is 100% O, and the highest one's 65% O and 35% Ni.", "The structure's symmetry forbids piezoelectricity."]}, "run_times": {"this_property": ["r²SCAN+U+rVV10 finite-difference Γ-point phonons with their ground state (3 atoms, 500 k-points): 18 s on 4 vCPUs (AMD EPYC).", "r²SCAN+U DFPT permittivity and Born charges with their ground state (3 atoms, 500 k-points, 600-point k-mesh for the field's response in a reduced basis, 2,048-point k-mesh for the sum of the electric susceptibility): 51 s on 4 vCPUs (AMD EPYC).", "Together these used 4.6 vCPU-minutes."]}}